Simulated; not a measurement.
{"formula": "Cs2Ga6Ge3S14", "space_group": "P-3m1", "property": "electric field gradients and quadrupole couplings", "method": {"name": "r²SCAN+rVV10", "program": "dft", "known_error": "In our tests on 74 crystals, 83 quadrupole couplings of various elements lay typically 10% from the measured ones, and within 25% four times in five, though small ones can be far off."}, "notes": ["The gradients are for atoms at rest. Vzz is the tensor's principal value of largest size. A coupling is the size of eQVzz/h, for the isotope's tabulated quadrupole moment Q (Stone, IAEA, INDC(NDS)-0833, 2021). A site's number counts its element's sites in the structure's order.", "The remaining notes are on the crystal's structure and ground state.", "The gap in r²SCAN+rVV10 is typically 20 to 30% too narrow, by our tests."], "caution": "Some of these results are doubtful; see the notes after them.", "values": {"sites": {"Cs": {"Vzz_1e21_V_per_m2": 4.98, "asymmetry": 0.0, "isotope": "133Cs", "quadrupole_coupling_size_MHz": 0.413, "highest_NQR_line_MHz": 0.088}, "Ga": {"Vzz_1e21_V_per_m2": 3.5, "asymmetry": 0.09, "Vzz_axis": "towards a neighbouring S", "isotope": "69Ga", "quadrupole_coupling_size_MHz": 14.5, "highest_NQR_line_MHz": 7.24}, "Ge1": {"Vzz_1e21_V_per_m2": -0.088, "asymmetry": 0.0, "isotope": "73Ge", "quadrupole_coupling_size_MHz": 0.416, "highest_NQR_line_MHz": 0.069}, "Ge2": {"Vzz_1e21_V_per_m2": -5.37, "asymmetry": 0.0, "isotope": "73Ge", "quadrupole_coupling_size_MHz": 25.4, "highest_NQR_line_MHz": 4.24}, "S1": {"Vzz_1e21_V_per_m2": -9.28, "asymmetry": 0.0, "isotope": "33S", "quadrupole_coupling_size_MHz": 15.6, "highest_NQR_line_MHz": 7.79}, "S2": {"Vzz_1e21_V_per_m2": 7.08, "asymmetry": 0.84, "isotope": "33S", "quadrupole_coupling_size_MHz": 11.9, "highest_NQR_line_MHz": 6.6}, "S3": {"Vzz_1e21_V_per_m2": -14.4, "asymmetry": 0.73, "isotope": "33S", "quadrupole_coupling_size_MHz": 24.2, "highest_NQR_line_MHz": 13.1}}}, "structure": {"cell": {"a": 7.322, "c": 13.188}, "sites": [["Cs", "2d", "1/3", "2/3", 0.3791], ["Ga", "6i", 0.1619, 0.8381, 0.8047], ["Ge", "1a", 0, 0, 0], ["Ge", "2c", 0, 0, 0.4089], ["S", "2d", "1/3", "2/3", 0.8678], ["S", "6i", 0.1698, 0.8302, 0.1296], ["S", "6i", 0.1696, 0.8304, 0.6323]], "relaxed_in": "r²SCAN+rVV10", "starting_structure": "a guess, made by putting other elements into another crystal's structure, and relaxing or resizing it with learned potentials"}, "ground_state": {"method": "r²SCAN+rVV10", "program": "dft", "energy_above_hull_meV_per_atom": 0, "magnetic_order": "none"}, "notes_on_the_results": {"notes": ["Among the atoms of Ga, Vzz lies along 3 different directions.", "By Löwdin's projections, Ga's p orbital along the axis of Vzz holds 0.54 electrons, and the two across it 0.57 each on average. These counts move charge from anions to cations, so they compare only between sites with like neighbours, and to about 0.03 electron. In our tests an imbalance of under 0.2 electron followed the gradient poorly.", "Where the asymmetry is near 1, Vzz's sign and axis say little."]}, "run_times": {"this_property": ["r²SCAN+rVV10 single point with electric field gradients (25 atoms, 75 k-points): 15 s on 16 vCPUs (Intel Xeon).", "r²SCAN+rVV10 single point (25 atoms, 75 k-points): 21 s on 16 vCPUs (Intel Xeon).", "Together these used 9.6 vCPU-minutes."]}}